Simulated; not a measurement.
{"formula": "C10H9N3O2", "space_group": "P-1", "property": "relaxed structure and formation energy", "method": {"name": "r²SCAN+rVV10", "program": "dft", "known_error": "On molecular and organic crystals with hydrogen in our tests, none with a Hubbard U, it put 14 formation energies 0.1 eV per atom below their measured enthalpies, and made volumes 5% too small, on average. Its competing phases and elements may have used any of our builds. Put on one zero, their energies agreed within 0.13 meV per atom in nine of ten, but about one magnetic run in fifty ended in another state."}, "notes": ["The hull is built from a list of measured and predicted phases of these elements, in the same method. Most of those were relaxed by a learned potential and then loosely by DFT, which in a few left the potential's cell as it was.", "The formation energy leaves out zero-point energy, which matters with so much hydrogen.", "The cohesive energy is relative to free atoms, and not to free molecules.", "An organic compound can lie far above the hull and still keep, since its bonds change only over high barriers.", "The groups are judged by their atoms' distances, and leave out bonds to metals.", "A label such as C1 counts that element's sites, in the structure's order.", "The formation energy is relative to graphite, H₂ molecules, O₂ molecules and N₂ molecules.", "Our list of phases has no other structure of this formula, so none was compared."], "caution": "Some of these results are doubtful; see the notes after them.", "structure": {"cell": {"a": 4.177, "b": 8.192, "c": 13.426, "alpha": 96.28, "beta": 97.78, "gamma": 96.64}, "sites": [["C", "2i", 0.0093, 0.0658, 0.3116], ["C", "2i", 0.1008, 0.831, 0.4103], ["C", "2i", 0.1757, 0.9202, 0.3378], ["C", "2i", 0.2417, 0.5013, 0.7956], ["C", "2i", 0.2724, 0.5696, 0.8952], ["C", "2i", 0.3381, 0.1948, 0.1309], ["C", "2i", 0.3745, 0.2653, 0.2315], ["C", "2i", 0.4169, 0.5853, 0.7303], ["C", "2i", 0.4481, 0.5611, 0.6262], ["C", "2i", 0.4783, 0.7192, 0.9296], ["H", "2i", 0.086, 0.1396, 0.5443], ["H", "2i", 0.0851, 0.3858, 0.7689], ["H", "2i", 0.1335, 0.962, 0.7642], ["H", "2i", 0.1539, 0.9034, 0.6342], ["H", "2i", 0.1394, 0.509, 0.9474], ["H", "2i", 0.1828, 0.0804, 0.101], ["H", "2i", 0.2213, 0.7244, 0.4262], ["H", "2i", 0.3575, 0.8863, 0.2912], ["H", "2i", 0.3311, 0.4627, 0.5679], ["O", "2i", 0.2922, 0.0931, 0.931], ["O", "2i", 0.2951, 0.7311, 0.0846], ["N", "2i", 0.237, 0.214, 0.311], ["N", "2i", 0.3459, 0.318, 0.3969], ["N", "2i", 0.4949, 0.7901, 0.0347]], "relaxed_in": "r²SCAN+rVV10", "before_relaxation": {"source": "a measured one from the Crystallography Open Database", "space_group": "P-1", "cell": {"a": 4.363, "b": 8.325, "c": 13.541, "alpha": 95.65, "beta": 98.46, "gamma": 97.77}, "sites": [["C", "2i", 0.0238, 0.0678, 0.31], ["C", "2i", 0.1274, 0.8369, 0.4059], ["C", "2i", 0.1822, 0.9246, 0.3335], ["C", "2i", 0.2351, 0.508, 0.7942], ["C", "2i", 0.2667, 0.5742, 0.8924], ["C", "2i", 0.3433, 0.1972, 0.1313], ["C", "2i", 0.3813, 0.266, 0.2316], ["C", "2i", 0.411, 0.5893, 0.7303], ["C", "2i", 0.4427, 0.5655, 0.6274], ["C", "2i", 0.475, 0.7193, 0.9271], ["H", "2i", 0.0296, 0.1344, 0.5512], ["H", "2i", 0.0999, 0.4113, 0.7703], ["H", "2i", 0.1083, 0.9584, 0.7553], ["H", "2i", 0.1104, 0.9118, 0.6405], ["H", "2i", 0.1507, 0.5233, 0.9361], ["H", "2i", 0.2053, 0.102, 0.1061], ["H", "2i", 0.2369, 0.7445, 0.4167], ["H", "2i", 0.3288, 0.896, 0.2942], ["H", "2i", 0.3331, 0.4786, 0.5818], ["O", "2i", 0.2915, 0.0994, 0.9327], ["O", "2i", 0.3029, 0.7312, 0.0812], ["N", "2i", 0.2434, 0.2152, 0.3095], ["N", "2i", 0.3528, 0.3179, 0.3957], ["N", "2i", 0.4971, 0.788, 0.0327]]}}, "values": {"formation_energy_eV_per_atom": -0.002, "energy_above_hull_meV_per_atom": 394, "cohesive_energy_eV_per_atom": 4.93, "band_gap_eV": 1.94, "gap_is_direct": false, "least_direct_gap_eV": 1.95, "density_g_per_cm3": 1.5, "volume_Å3_per_atom": 9.34, "magnetic_order": "none", "covalent_groups_of_non_metals_per_formula_unit": {"C10H9N3O2": 1}, "dimensions_of_bonding": 0, "is_polar": false, "nearest_neighbours_Å": {"C–H": 1.08, "O–N": 1.23, "C–C": 1.33, "C–N": 1.33, "N–N": 1.35}, "neighbours": {"C1": "2 H at 1.09 Å (109° apart), 1 N at 1.45 Å and 1 C at 1.50 Å (N–C–C 113°)", "C2": "2 H at 1.08 and 1.09 Å (117° apart) and 1 C at 1.33 Å", "C3": "1 H at 1.09 Å and 2 C at 1.33 and 1.50 Å (C–C–C 123°)", "C4, C5 and C6": "1 H at 1.08 Å and 2 C at 1.38 to 1.41 Å (C–C–C 115 to 120°)", "C7 and C10": "1 N at 1.36 to 1.45 Å and 2 C at 1.38 to 1.42 Å", "C8": "3 C (1 at 1.40 and 2 at 1.42 Å)", "C9": "1 H at 1.08 Å, 1 N at 1.33 Å and 1 C at 1.42 Å (N–C–C 111°)", "H1, H2, H3, H4, H5, H6, H7, H8 and H9": "1 C at 1.08 to 1.09 Å", "O1 and O2": "1 N at 1.23 Å", "N1": "1 N at 1.35 Å and 2 C at 1.36 and 1.45 Å", "N2": "1 C at 1.33 Å and 1 N at 1.35 Å (C–N–N 107°)", "N3": "2 O at 1.23 Å (123° apart) and 1 C at 1.45 Å"}, "lowest_mixture_of_other_formulas": [{"formula": "NH4CH2O2N", "space_group": "Ibam", "share_of_atoms": 0.458, "formation_energy_eV_per_atom": -0.731, "structure_is_from": "the Materials Project"}, {"formula": "C", "share_of_atoms": 0.375}, {"formula": "NH3", "space_group": "P2_13", "share_of_atoms": 0.167, "formation_energy_eV_per_atom": -0.365, "structure_is_from": "the Materials Project"}], "energy_above_that_mixture_meV_per_atom": 394}, "measured": ["Measured at an unlisted temperature: a = 4.363 Å, b = 8.325 Å, c = 13.541 Å, α = 95.65°, β = 98.46° and γ = 97.77° (Acta Crystallographica E, 2012; COD 2236984). The relaxed volume is 6.3% smaller. In the measured cell, the relaxed fractional coordinates put every atom but H within 0.15 Å of its measured place, and every H within 0.28 Å. A measured place of H is often rough, above all where it was found with X-rays, which hardly see H and put it too near the atom that it is bonded to.", "Measured: volume 9.97 Å³/atom (296 K, diffraction).", "Measured: volume 9.86 Å³/atom (100 K, diffraction)."], "notes_on_the_results": {"notes": ["DFT reaches this structure both by itself and after a learned potential has taken the relaxation's first steps. No distortion of lower symmetry was looked for, except any that an order of spins or orbitals brings, so the crystal may be unstable against one.", "Its volume ends 6% smaller than in the measured structure from which it began. The calculation leaves out thermal and zero-point expansion.", "The strongest bonds, judged by their lengths, form separate C₁₀H₉O₂N₃ groups, and the shortest contact between those is H–H at 1.96 Å. Between atoms other than H it is O–O at 2.98 Å.", "No moments survive from a start with parallel spins.", "The band gap is indirect, from a point near k = (0.48, 0.21, −0.52) to the zone-boundary point k = (0.5, 0, 0). At their nearest, the two edges' k-points lie 0.28 Å⁻¹ apart. The least direct gap lies at the zone-boundary point k = (0.5, 0, 0). Here k is in the reciprocal axes of the conventional cell.", "In our tests on crystals of molecules, so narrow a gap in r²SCAN+rVV10 was typically 25 to 40% narrower than HSE06's, which may itself be too narrow."]}, "run_times": {"relaxation_and_ground_state": ["The learned potential PET-MAD, first guess at the structure, which DFT may not use (48 atoms): 27 s on 4 vCPUs (AMD EPYC).", "r²SCAN+rVV10 single point, 2 runs (48 atoms, spin-polarised): 15 s (24 k-points) and 20 s (20 k-points) on 16 vCPUs (Intel Xeon).", "r²SCAN+rVV10 relaxation, 4 runs (48 atoms): from 20 s (24 k-points, 2 steps) to 35 s (20 k-points, 16 steps) on 16 vCPUs (Intel Xeon), summing to 1.7 min.", "r²SCAN+rVV10 single point with band energies, 3 runs (48 atoms, 24 k-points): from 14 s (bands at 15 k-points) to 32 s (bands at 94 k-points) on 16 vCPUs (Intel Xeon), summing to 68 s.", "Together these used 56 vCPU-minutes."]}}